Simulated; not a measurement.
{"formula": "Hf5Sn3", "space_group": "P6_3/mcm", "property": "plasma frequency and Fermi velocity", "method": {"name": "r²SCAN", "program": "The DFT code and BoltzTraP2 26.3.1", "known_error": "In our tests on 28 metals, its plasma frequencies missed the measured ones by 13% in the median and were mostly too high, most of all in the magnets Fe and FeSn, at 1.7 and 2.6 times the measured."}, "notes": ["BoltzTraP2 interpolated the bands from 360 irreducible k-points. The sums over the Fermi surface are at 300 K, without spin–orbit coupling. The plasma frequency is Drude's, unscreened. All electrons are taken to have one mean free path λ, which isn't calculated. Correlations that make electrons heavier are left out."], "structure": {"cell": {"a": 8.407, "c": 5.705}, "sites": [["Hf", "4d", "1/3", "2/3", 0], ["Hf", "6g", 0.2456, 0, 0.25], ["Sn", "6g", 0.6075, 0, 0.25]], "relaxed_in": "r²SCAN", "starting_structure": "a measured one from the Crystallography Open Database"}, "values": {"plasma_frequency_eV": 2.6, "rms_fermi_velocity_1e5_m_per_s": 3.63, "resistivity_times_mean_free_path_1e-16_ohm_m2": 27.6, "lowest_plasma_frequency_eV": 2.19, "highest_plasma_frequency_eV": 3.28, "resistivity_times_mean_free_path_along_best_axis_1e-16_ohm_m2": 18.6, "resistivity_times_mean_free_path_along_worst_axis_1e-16_ohm_m2": 36.5}, "ground_state": {"method": "r²SCAN", "program": "dft", "energy_above_hull_meV_per_atom": 0, "magnetic_order": "none"}, "notes_on_the_results": {"notes": ["The plasma frequency is 2.19 eV in the ab plane and 3.28 along c, with a root mean square of 2.60. On their own k-mesh, these sums have 0.43 states per eV and atom at the Fermi level.", "The resistivity times λ is 36.5 × 10⁻¹⁶ Ω m² in the ab plane and 18.6 along c, with a harmonic mean of 27.6."]}, "run_times": {"this_property": ["r²SCAN single point with band energies, 7 runs (16 atoms, 175 k-points): from 14 s (bands at 35 k-points) to 49 s (bands at 360 k-points) on 16 vCPUs (AMD EPYC), summing to 4.0 min.", "BoltzTraP2, band interpolation and Boltzmann transport, 4 runs (16 atoms, 8 bands): from 2 s (35 irreducible k-points) to 5 s (360 irreducible k-points) on 4 vCPUs (AMD EPYC), summing to 14 s.", "Together these used 65 vCPU-minutes."]}}